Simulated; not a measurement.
{"material": "amorphous SiO₂/largely crystalline HfO₂ with an oxide layer of In, at 3.6×10¹⁴ cations/cm²", "family": "thinner and thicker dipole layers between amorphous silica and largely crystalline hafnia", "design": {"dopant": "In", "codopant": null, "share": 50, "cations": 4}, "added_cations_1e14_per_cm2": {"In": 3.63}, "method": "Learned potentials made this structure. NEP89 quenched the two films, and PET-MAD relaxed them, and then, with every mass set to 25 u, melted the middle of the stack at 5000 K, held it at 3200 K for 4.5 ps, cooled it to 1400 K in 9 ps and then to 100 K, and relaxed it. r²SCAN at 500 eV (PAW, Γ point, dipole correction) then relaxed it for up to 12 steps, towards 0.12 eV/Å. Atoms tagged 0 stayed where the potentials put them, and those tagged 2 moved as one body. The undoped stacks' and crystalline oxides' values were calculated beforehand in the DFT code, with the same PAW files. A threshold shift is the vacuum step of a blank, which is the same stack with a layer of HfO₂, less this stack's. The blank's layer has as many cations as this one. What HSE06 adds to the blank is taken from a blank with eight. No cell was tested for whether bonds still join the silica to the hafnia.", "check_against_measurements": "At this dose the method failed its check. With La, Al and Y, mean shifts from the blank were 0.165 V off, where predicting no shift gives 0.166, though the three came out in the measured order. From the stack with no layer, which wasn't the check's zero, they were 0.05 V off. The measured values were interpolated or scaled from other doses, and the other elements and quantities are unchecked at this one. No measured shift was compared for In.", "limits": "There is no silicon channel, gate metal or fixed charge, and the layer was put at the interface by hand. The potentials have no explicit long-range electrostatics. PET-MAD's energies favour large dipoles more than r²SCAN's do, so it probably exaggerates differences between layers. The slab's free faces can set its gap. The melt's height is fixed by an assumed volume for each oxide, which the added thickness mostly repeats.", "note": "This is one small glass. Its step scatters from glass to glass by 0.6 to 1.2 V, depending on the layer, so only the mean of many is a prediction. A state's shares are as the DFT code divides it among the atoms, and another division would give other shares.", "zero_of_the_shifts": "The blank only adds HfO₂ to HfO₂, which should shift nothing, yet its vacuum step lies 0.21 ± 0.05 V from that of the stack with no layer, for an unknown cause. So the zero of these shifts is unsure by about that much, and those from the blank were mostly more negative than the measured ones. This layer's mean shift is negative from the blank and positive from the stack with no layer, so the calculation doesn't show which way it moves a threshold.", "threshold_shift_of_all_cells_V": {"mean": -0.152, "standard_error": 0.062, "cells": 127, "mean_from_the_stack_with_no_layer": 0.06}, "r2SCAN": {"vacuum_step_hafnia_less_silica_eV": -1.176, "slab_gap_eV": 3.632, "highest_filled_state_shares": {"O": 0.95, "Si": 0.0, "Hf": 0.05, "In": 0.0}, "lowest_empty_state_shares": {"O": 0.6, "Si": 0.04, "Hf": 0.09, "In": 0.28}, "threshold_shift_V": -1.141, "largest_force_left_eV_per_angstrom": 0.063, "dopants": {"In": {"effective_coordination_number": 4.42, "oxygen_bond_angstrom": 2.096, "share_of_its_oxygens_on_Si": 0.38, "share_of_its_oxygens_on_Hf": 0.81}}, "Si_O_Si_bridges": 42, "oxygens_on_one_Si": 12, "O_O_bonds": 0}, "structure_from_the_learned_potentials": {"cell_angstrom": [10.5, 10.5, 28.0], "elements": "O O Si O Si O O O O O Si Si O O O O O O O Si O O Si O O O O O Si O O O O Si O Si O Si O O Si O O O Si O O O Si O Si Si Si Si Si O O O O O O O O O Si Si Si Si O Si O Si Hf O O O Hf Hf O O O O O O Hf Hf O O O O O O O O O O O O O O O Hf Hf O O Hf Hf O O Hf Hf O O O Hf O O Hf Hf Hf O Hf O O O O O Hf O O Hf Hf O Hf O O O O Hf Hf O O Hf Hf O O In In O In O O O In", "tags": "0001001101111000001110110011010100000101011001001011111111001111100000001122122121212221211112212222221121111222212211221121211222112111121211121111111111", "positions_angstrom": [[3.497, 2.172, 6.464], [4.709, 10.22, 8.791], [0.591, 2.062, 8.826], [7.519, 2.636, 9.662], [2.102, 1.363, 6.474], [1.678, 7.81, 5.367], [0.532, 2.226, 10.439], [2.807, 1.226, 10.262], [9.574, 1.588, 8.483], [8.756, 0.589, 10.719], [6.793, 4.052, 9.996], [7.829, 6.567, 11.623], [5.425, 3.734, 10.799], [1.025, 2.388, 5.809], [9.637, 4.157, 6.557], [4.038, 8.484, 6.019], [7.383, 0.137, 8.434], [5.687, 0.768, 6.624], [4.715, 8.164, 11.003], [4.119, 4.419, 11.461], [8.205, 7.507, 10.342], [10.448, 8.305, 9.1], [4.356, 1.02, 9.752], [9.098, 6.69, 12.667], [1.365, 6.654, 7.747], [8.922, 6.267, 8.178], [6.602, 7.152, 12.453], [2.348, 7.827, 9.992], [2.509, 8.99, 6.125], [1.425, 8.676, 14.634], [2.26, 10.498, 5.599], [4.964, 0.782, 11.238], [4.19, 7.248, 8.395], [8.236, 1.189, 9.302], [9.948, 6.637, 5.832], [6.011, 10.142, 7.766], [7.526, 5.428, 6.138], [3.856, 7.254, 9.992], [5.747, 3.474, 6.539], [5.393, 9.562, 13.03], [4.978, 2.168, 7.079], [10.426, 6.133, 10.522], [10.493, 10.018, 13.117], [4.911, 2.234, 8.722], [9.001, 5.64, 6.686], [4.991, 7.993, 18.977], [5.216, 6.1, 6.499], [1.629, 1.094, 8.023], [1.982, 2.23, 11.265], [0.963, 3.523, 8.186], [5.234, 8.016, 12.55], [9.497, 7.038, 9.477], [6.626, 9.638, 15.809], [4.338, 0.248, 12.687], [0.155, 6.468, 12.116], [3.913, 5.796, 10.656], [8.28, 5.645, 18.51], [1.287, 1.83, 12.648], [6.573, 4.87, 8.592], [2.074, 9.091, 7.677], [4.279, 4.419, 13.053], [4.29, 1.495, 13.7], [8.447, 2.006, 13.329], [2.815, 9.953, 12.652], [1.453, 9.164, 13.079], [6.244, 4.941, 6.985], [4.938, 7.596, 7.027], [1.471, 7.997, 8.673], [6.199, 8.6, 7.299], [1.042, 6.544, 6.148], [1.518, 5.007, 5.864], [0.704, 3.779, 6.584], [10.114, 9.739, 18.546], [6.094, 3.573, 15.341], [6.618, 6.509, 20.818], [10.118, 3.986, 20.628], [2.722, 4.464, 17.509], [8.368, 5.394, 21.11], [8.363, 9.273, 22.564], [6.292, 6.565, 16.85], [6.618, 3.984, 20.626], [7.422, 2.813, 17.511], [3.117, 6.508, 20.82], [1.041, 7.834, 12.245], [4.867, 5.394, 21.11], [1.366, 0.146, 21.096], [8.37, 6.834, 22.63], [2.28, 3.068, 15.371], [10.116, 1.265, 20.81], [6.952, 9.345, 17.411], [9.729, 2.192, 15.717], [1.113, 8.144, 18.216], [0.774, 5.057, 16.739], [4.865, 9.274, 22.568], [4.867, 6.833, 22.633], [1.505, 5.725, 18.978], [6.614, 9.237, 20.615], [4.865, 4.02, 22.579], [10.117, 6.511, 20.808], [4.865, 1.578, 22.625], [10.118, 9.24, 20.613], [6.618, 7.983, 22.201], [4.651, 6.973, 15.594], [8.463, 4.521, 15.526], [3.117, 9.234, 20.614], [7.214, 4.679, 17.018], [4.197, 3.323, 14.669], [8.508, 0.326, 18.988], [6.724, 0.787, 15.869], [1.366, 5.394, 21.109], [10.118, 7.982, 22.195], [1.368, 4.02, 22.581], [1.366, 1.577, 22.627], [3.842, 5.096, 15.843], [3.117, 7.983, 22.201], [3.116, 1.261, 20.809], [8.978, 8.057, 18.498], [3.133, 1.436, 18.537], [10.117, 2.727, 22.208], [6.617, 2.727, 22.207], [0.07, 10.208, 16.554], [7.837, 2.398, 15.186], [8.366, 4.02, 22.583], [4.067, 5.571, 18.633], [3.115, 3.984, 20.625], [4.874, 0.506, 18.96], [1.51, 2.741, 18.016], [4.865, 0.145, 21.094], [1.362, 6.833, 22.63], [6.616, 1.261, 20.812], [9.832, 1.218, 12.239], [1.053, 1.892, 16.31], [8.366, 1.578, 22.629], [3.165, 7.335, 18.869], [1.382, 0.208, 19.023], [4.052, 2.948, 17.71], [9.896, 7.09, 16.028], [1.366, 9.273, 22.567], [10.308, 6.471, 17.989], [8.367, 0.148, 21.095], [2.706, 0.607, 16.712], [7.764, 9.106, 14.803], [6.878, 7.689, 18.518], [3.117, 2.727, 22.204], [5.201, 8.935, 15.62], [4.344, 7.228, 13.641], [10.341, 5.294, 14.944], [6.71, 1.019, 18.19], [3.171, 7.518, 16.8], [2.055, 9.208, 16.521], [2.745, 3.616, 11.162], [0.701, 5.323, 13.109], [7.615, 5.052, 11.027], [9.726, 8.918, 15.051]]}, "structure_after_r2SCAN": {"cell_angstrom": [10.5, 10.5, 28.0], "elements": "O O Si O Si O O O O O Si Si O O O O O O O Si O O Si O O O O O Si O O O O Si O Si O Si O O Si O O O Si O O O Si O Si Si Si Si Si O O O O O O O O O Si Si Si Si O Si O Si Hf O O O Hf Hf O O O O O O Hf Hf O O O O O O O O O O O O O O O Hf Hf O O Hf Hf O O Hf Hf O O O Hf O O Hf Hf Hf O Hf O O O O O Hf O O Hf Hf O Hf O O O O Hf Hf O O Hf Hf O O In In O In O O O In", "tags": "0001001101111000001110110011010100000101011001001011111111001111100000001122122121212221211112212222221121111222212211221121211222112111121211121111111111", "positions_angstrom": [[3.497, 2.172, 6.464], [4.709, 10.22, 8.791], [0.591, 2.062, 8.826], [7.524, 2.623, 9.649], [2.102, 1.363, 6.474], [1.678, 7.81, 5.367], [0.597, 2.17, 10.447], [2.871, 1.17, 10.266], [9.574, 1.588, 8.483], [8.794, 0.528, 10.672], [6.833, 4.048, 9.981], [7.968, 6.482, 11.64], [5.451, 3.769, 10.746], [1.025, 2.388, 5.809], [9.637, 4.157, 6.557], [4.038, 8.484, 6.019], [7.383, 0.137, 8.434], [5.687, 0.768, 6.624], [4.886, 8.06, 10.923], [4.16, 4.412, 11.459], [8.285, 7.462, 10.381], [10.448, 8.305, 9.1], [4.405, 1.016, 9.739], [9.279, 6.554, 12.624], [1.365, 6.654, 7.747], [8.922, 6.267, 8.178], [6.75, 7.053, 12.497], [2.395, 7.883, 9.973], [2.509, 8.99, 6.125], [1.799, 8.552, 14.509], [2.26, 10.498, 5.599], [5.111, 0.796, 11.171], [4.19, 7.248, 8.395], [8.236, 1.189, 9.302], [9.948, 6.637, 5.832], [6.011, 10.142, 7.766], [7.526, 5.428, 6.138], [3.876, 7.232, 9.986], [5.747, 3.474, 6.539], [5.634, 9.505, 12.891], [4.978, 2.168, 7.079], [10.52, 6.067, 10.426], [10.767, 9.793, 12.945], [4.911, 2.234, 8.722], [9.001, 5.64, 6.686], [5.552, 7.81, 18.847], [5.216, 6.1, 6.499], [1.629, 1.094, 8.023], [2.063, 2.171, 11.268], [0.963, 3.523, 8.186], [5.399, 7.956, 12.473], [9.541, 7.006, 9.469], [7.102, 9.488, 15.65], [4.545, 0.168, 12.593], [0.311, 6.293, 12.031], [3.832, 5.783, 10.675], [8.745, 5.503, 18.367], [1.417, 1.688, 12.64], [6.573, 4.87, 8.592], [2.074, 9.091, 7.677], [4.454, 4.364, 13.03], [4.504, 1.376, 13.644], [8.71, 1.861, 13.241], [3.056, 9.821, 12.494], [1.732, 8.978, 12.942], [6.244, 4.941, 6.985], [4.938, 7.596, 7.027], [1.471, 7.997, 8.673], [6.199, 8.6, 7.299], [1.042, 6.544, 6.148], [1.518, 5.007, 5.864], [0.704, 3.779, 6.584], [10.662, 9.569, 18.377], [6.502, 3.442, 15.207], [7.188, 6.341, 20.632], [10.688, 3.818, 20.442], [3.179, 4.296, 17.371], [8.938, 5.226, 20.924], [8.934, 9.105, 22.378], [6.774, 6.417, 16.678], [7.188, 3.817, 20.44], [7.884, 2.644, 17.377], [3.688, 6.341, 20.634], [1.287, 7.585, 12.225], [5.437, 5.227, 20.924], [1.936, -0.022, 20.91], [8.941, 6.666, 22.444], [2.658, 2.986, 15.284], [10.687, 1.098, 20.624], [7.488, 9.154, 17.225], [10.168, 2.073, 15.573], [1.618, 7.968, 18.02], [1.228, 4.891, 16.626], [5.435, 9.106, 22.382], [5.438, 6.666, 22.447], [2.058, 5.572, 18.812], [7.185, 9.069, 20.429], [5.436, 3.852, 22.393], [10.688, 6.344, 20.622], [5.436, 1.41, 22.439], [10.688, 9.072, 20.427], [7.188, 7.816, 22.015], [5.107, 6.817, 15.417], [8.86, 4.359, 15.443], [3.688, 9.067, 20.428], [7.612, 4.521, 16.921], [4.576, 3.202, 14.604], [9.07, 0.172, 18.804], [7.14, 0.633, 15.754], [1.936, 5.226, 20.923], [10.688, 7.814, 22.009], [1.938, 3.852, 22.395], [1.937, 1.41, 22.441], [4.262, 4.982, 15.726], [3.688, 7.815, 22.015], [3.687, 1.093, 20.623], [9.508, 7.904, 18.349], [3.668, 1.262, 18.33], [10.688, 2.56, 22.022], [7.187, 2.559, 22.021], [0.545, 10.081, 16.4], [8.241, 2.267, 15.113], [8.936, 3.852, 22.397], [4.611, 5.402, 18.442], [3.686, 3.817, 20.439], [5.404, 0.334, 18.773], [2.01, 2.564, 17.898], [5.436, -0.023, 20.908], [1.933, 6.665, 22.444], [7.187, 1.094, 20.626], [10.007, 1.001, 12.148], [1.477, 1.739, 16.189], [8.937, 1.41, 22.443], [3.734, 7.178, 18.698], [1.956, 0.016, 18.833], [4.543, 2.784, 17.453], [10.334, 6.888, 15.904], [1.936, 9.105, 22.381], [10.813, 6.31, 17.862], [8.937, -0.02, 20.909], [3.187, 0.478, 16.505], [8.227, 9.034, 14.595], [7.427, 7.498, 18.346], [3.687, 2.559, 22.018], [5.7, 8.757, 15.437], [4.473, 7.204, 13.554], [10.747, 5.05, 14.854], [7.256, 0.814, 18.04], [3.707, 7.421, 16.652], [2.546, 9.069, 16.341], [2.816, 3.556, 11.19], [0.844, 5.063, 12.919], [7.711, 4.992, 11.004], [10.147, 8.723, 14.965]]}, "run_times": ["melt and quench of 2 cells with the learned potential PET-MAD, 64 runs (154 atoms): 1,990 to 5,156 s each on 4 vCPUs (AMD EPYC, Intel Xeon).", "r²SCAN relaxation, 127 runs (154 atoms): 94 to 569 s each on 16 vCPUs (AMD EPYC, Intel Xeon).", "HSE06 single point, 4 runs (154 atoms): 332 to 412 s each on 16 vCPUs (AMD EPYC)."]}